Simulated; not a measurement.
{"formula": "SrSe", "space_group": "Fm-3m", "property": "relaxed structure and ground state", "method": {"name": "revPBE", "program": "dft", "in_general": "The crystal is relaxed with density functional theory in a plane-wave PAW code, using revPBE, a GGA functional, with spin. DFT starts from a learned potential's guess (PET-MAD or PET-OMat) where that lies near the starting structure, and from the starting structure too where the guess goes far. A few collinear magnetic orders are tried wherever a moment survives, and the relaxation keeps the starting symmetry unless such an order lowers it. All this is at 0 K, for perfectly ordered crystals, without zero-point energy, spin–orbit coupling, a Hubbard U or long-range dispersion forces."}, "structure": {"cell": {"a": 6.362}, "sites": [["Sr", "4a", 0, 0, 0], ["Se", "4b", 0.5, 0.5, 0.5]], "relaxed_in": "revPBE", "starting_structure": "a measured one from the Crystallography Open Database", "before_relaxation": {"space_group": "Fm-3m", "cell": {"a": 6.23}, "sites": [["Sr", "4a", 0, 0, 0], ["Se", "4b", 0.5, 0.5, 0.5]]}}, "values": {"volume_Å3_per_atom": 32.18, "density_g_per_cm3": 4.3, "formation_energy_eV_per_atom": -2.017, "band_gap_eV": 2.4, "least_direct_gap_eV": 2.89, "magnetic_order": "none"}, "measured": ["Measured at an unlisted temperature: a = 6.230 Å (Wyckoff, Crystal Structures, volume 1, 1963; COD 9008729). The relaxed volume is 6.5% larger."], "notes_on_the_results": {"notes": ["Relaxed SrSe: space group Fm-3m, 2 atoms in the primitive cell, 32.18 Å³ per atom, 4.30 g/cm³", "Neighbours: Sr has 6 Se at 3.18 Å [SrSe₆ octahedron]. Se has 6 Sr at 3.18 Å.", "Formation energy: −2.017 eV per atom, from fcc Sr (space group Fm-3m, ferromagnetic in revPBE, unlike the real metal) and trigonal Se (space group P3_121).", "Magnetism: no moments survive from a start with parallel spins.", "Band gap (revPBE): 2.40 eV, indirect, from Γ to X. The least direct gap is 2.89 eV, at Γ."]}, "run_times": {"this_calculation": ["revPBE single point, 2 runs (2 atoms): 3 s (5×5×5 k-mesh, spin-polarised) and 3 s (9×9×9 k-mesh) on 4 vCPUs (Intel Xeon).", "revPBE relaxation (2 atoms, 5×5×5 k-mesh, 4 steps): 3 s on 4 vCPUs (Intel Xeon).", "revPBE single point with band energies, 3 runs (2 atoms, 5×5×5 k-mesh): from 1 s (bands at 48 k-points) to 1 s (bands at 6 k-points) on 4 vCPUs, summing to 3 s.", "Together these used 48 vCPU-seconds."]}}